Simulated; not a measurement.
{"series": "Permittivity and gap: perovskite SrTiO₃ with 1 Sc for Ti and 1 M for Ti in 4 formula units, in the lowest arrangement found, stress-free", "what_changes": "M", "about": "These values are gathered from the members' own records, and the series may have further members that aren't given here. A pair of members is compared in the methods that have both. The methods disagree on it if two put it in opposite orders, each by more than any stated margin, and it's otherwise too close to tell if one is within that margin. Signs are counted likewise. A percentage is null where the mean size is within the margin. Agreement between methods doesn't show that they're right.", "quantities": [{"quantity": "1000 over the mean static permittivity", "methods_and_checks": ["DFT in VASP at 0 K, in small ordered cells, from structures that the learned potential PET-MAD proposed. Each functional has its own relaxations. A ferroelectric cell's permittivity is that of one frozen domain. So a dopant or strain that makes it more polar can lower it here, and yet raise it at room temperature, by bringing the Curie point nearer. No such permittivity has a check against measurements. Of the checks against measurements that bear on such cells, r²SCAN+rVV10 passed 2 and missed 3, as the members' records say. It missed the check of changes with doping and alloying. A doped cell is one arrangement in one shape of cell, either of which can decide the sign of a change. Undoped SrTiO₃ is slightly ferroelectric here in r²SCAN+rVV10 and PBEsol, but not in the LDA, so a change that undoes this can raise its permittivity. The real crystal isn't polar even when cold, because of its ions' quantum motion, which is left out here."], "members": [{"member": "Nb", "note": "As the cell repeats, its added Sc and Nb atoms form endless sheets of sites under 4 Å apart. By formal charges, its ions' shifts give a polarisation in µC/cm² of 7.6 in r²SCAN+rVV10, 9.9 in PBEsol and 3.6 in the LDA. Its own record lists a doubt.", "PBEsol": 9.4, "LDA": 3.4}, {"member": "Ta", "note": "As the cell repeats, its added Sc and Ta atoms form endless sheets of sites under 4 Å apart. Its own record lists a doubt.", "r²SCAN+rVV10": 11.3, "PBEsol": 13.0}]}, {"quantity": "the permittivity between fields of ±1 MV/cm along the most polarisable axis", "methods_and_checks": ["DFT in VASP at 0 K, in small ordered cells, from structures that the learned potential PET-MAD proposed. Each functional has its own relaxations. Of the checks against measurements that bear on such cells, r²SCAN+rVV10 passed none and missed 1, as the members' records say. A doped cell is one arrangement in one shape of cell, either of which can decide the sign of a change."], "members": [{"member": "Nb", "note": "As the cell repeats, its added Sc and Nb atoms form endless sheets of sites under 4 Å apart. Its own record lists a doubt.", "r²SCAN+rVV10": 115.0, "PBEsol": 117.0, "LDA": 98.7}, {"member": "Ta", "note": "As the cell repeats, its added Sc and Ta atoms form endless sheets of sites under 4 Å apart. The field switches it in every functional. Its own record lists a doubt.", "r²SCAN+rVV10": 161.0, "PBEsol": 180.0}]}, {"quantity": "the gap, in eV", "methods_and_checks": ["DFT in VASP at 0 K, in small ordered cells, from structures that the learned potential PET-MAD proposed. Each functional has its own relaxations, but for the hybrids and any G₀W₀, which are on the r²SCAN+rVV10 structures. Of the checks against measurements that bear on such cells, HSE06 passed 1 and missed none, as the members' records say. A doped cell is one arrangement in one shape of cell, either of which can decide the sign of a change."], "members": [{"member": "Nb", "note": "As the cell repeats, its added Sc and Nb atoms form endless sheets of sites under 4 Å apart. Its own record lists a doubt.", "r²SCAN+rVV10": 2.65, "PBEsol": 2.35, "LDA": 2.11, "HSE06": 3.78, "dielectric-dependent hybrid": 3.89}, {"member": "Ta", "note": "As the cell repeats, its added Sc and Ta atoms form endless sheets of sites under 4 Å apart. Its own record lists a doubt.", "r²SCAN+rVV10": 2.66, "PBEsol": 2.37, "LDA": 2.14, "HSE06": 3.8, "dielectric-dependent hybrid": 3.96}], "agreement": {"margin": 0.02, "all methods": {"on_each_member's_sign": {"agree": 2, "disagree": 0}, "on_each_pair's_order": {"agree": 0, "disagree": 0, "too_close_to_tell": 1}}, "PBEsol against r²SCAN+rVV10": {"on_each_member's_sign": {"agree": 2, "disagree": 0}, "on_each_pair's_order": {"agree": 0, "disagree": 0, "too_close_to_tell": 1}, "mean_difference": -0.295, "mean_absolute_difference_as_percent_of_the_mean_size": 11.1, "mean_absolute_difference_in_changes_between_members_as_percent_of_their_mean_size": null}, "LDA against r²SCAN+rVV10": {"on_each_member's_sign": {"agree": 2, "disagree": 0}, "on_each_pair's_order": {"agree": 0, "disagree": 0, "too_close_to_tell": 1}, "mean_difference": -0.53, "mean_absolute_difference_as_percent_of_the_mean_size": 20.0, "mean_absolute_difference_in_changes_between_members_as_percent_of_their_mean_size": null}, "HSE06 against r²SCAN+rVV10": {"on_each_member's_sign": {"agree": 2, "disagree": 0}, "on_each_pair's_order": {"agree": 0, "disagree": 0, "too_close_to_tell": 1}, "mean_difference": 1.13, "mean_absolute_difference_as_percent_of_the_mean_size": 42.7, "mean_absolute_difference_in_changes_between_members_as_percent_of_their_mean_size": null}, "dielectric-dependent hybrid against r²SCAN+rVV10": {"on_each_member's_sign": {"agree": 2, "disagree": 0}, "on_each_pair's_order": {"agree": 0, "disagree": 0, "too_close_to_tell": 1}, "mean_difference": 1.27, "mean_absolute_difference_as_percent_of_the_mean_size": 47.8, "mean_absolute_difference_in_changes_between_members_as_percent_of_their_mean_size": null}}}]}